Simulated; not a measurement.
{"formula": "NaSrCuS2", "space_group": "P2/c", "property": "orbital make-up of the electronic states", "method": {"name": "r²SCAN, with Löwdin's projections of the states", "program": "our DFT code", "known_error": "In our tests on 61 crystals, our DFT code and VASP agreed within 0.05 eV on a centre and 1 point on a share nine times in ten, but another choice of orbitals often changes a share by 10 to 60% of itself, and typically moves a centre by 0.1 eV, or by 0.3 for an early metal's d and 0.7 for a metal's p."}, "notes": ["Our DFT code projects the states on free atoms' orbitals, made orthogonal by Löwdin's method, and our own script averages over energy, so counts and shares are approximate.", "A shell's centre is the mean energy of the middle 80% of its filled states, over all its element's atoms, and its marks are the means around their 10% and 90% points. Its count includes its share of the bonds, so a formally empty shell has one too.", "Energies are from the valence-band top, and states are counted down to −12 eV, or −17 for S 3p. A shell may have gaps between its marks, so its centre is a mean and needn't be a level. Weight in a distant band can pull a mark far out, and the centre too.", "The shares of the highest filled and the lowest empty state are means over any states that are degenerate with them. Those within 0.3 eV can differ, since a flatter band nearby can outweigh that state.", "The rest of the states lies in shells that aren't named, such as most elements' outer s, or in no orbital, as between the atoms. Most metals' empty p shells aren't projected on, so their neighbours' counts and shares take in part of that weight.", "The empty d shell of Sr is projected on for the shares, and not for the counts.", "The d shell of Sr is wide enough to take in part of the neighbours' states, so its weight in the filled states can be too high.", "The remaining notes are on the crystal's structure and ground state.", "r²SCAN puts Cu's and Ag's filled d levels too high, so such a compound's gap is typically 0.6 to 1.1 eV too narrow, and can close."], "values": {"filled_shells": {"Cu 3d": {"electrons_per_atom": 9.7, "centre_eV": -1.52, "lower_mark_eV": -3.0, "upper_mark_eV": -0.5}, "S 3p": {"electrons_per_atom": 5.3, "centre_eV": -2.06, "lower_mark_eV": -3.6, "upper_mark_eV": -0.4}}, "shares_within_0.3_eV_of_the_valence_band_top_percent": {"S 3p": 54, "Cu 3d": 40, "Sr 4d": 3, "the rest": 3}, "shares_within_0.3_eV_of_the_conduction_band_bottom_percent": {"Sr 4d": 65, "S 3p": 3, "the rest": 32}, "shares_of_the_highest_filled_state_percent": {"S 3p": 65, "Cu 3d": 33, "the rest": 1}, "shares_of_the_lowest_empty_state_percent": {"Sr 4d": 70, "S 3p": 1, "the rest": 29}}, "structure": {"cell": {"a": 6.883, "b": 4.595, "c": 7.626, "beta": 103.11}, "sites": [["Na", "2e", 0, 0.4705, 0.25], ["Sr", "2f", 0.5, 0.7709, 0.25], ["Cu", "2a", 0, 0, 0], ["S", "4g", 0.2633, 0.2593, 0.0394]], "relaxed_in": "r²SCAN", "starting_structure": "a calculated one from the Alexandria database"}, "ground_state": {"method": "r²SCAN", "program": "our DFT code", "energy_above_hull_meV_per_atom": 61, "magnetic_order": "none"}, "run_times": {"this_property": ["Our DFT code, r²SCAN single point with density of states, 2 runs (10 atoms, 96 k-points, 864-point k-mesh for the density of states): 19 to 33 s each on 16 vCPUs (Intel Xeon).", "Of these, the runs added for the analysis of the shells (methods run: r²SCAN) used 8.8 vCPU-minutes.", "Of these, the runs added for the analysis of the band edges (methods run: r²SCAN) used 5.1 vCPU-minutes.", "A calculation may also rest on runs that weren't added for it."]}}